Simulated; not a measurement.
{"formula": "Ba2Mg4GaGe3", "space_group": "P-4m2", "property": "electric field gradients and quadrupole couplings", "method": {"name": "r²SCAN", "program": "dft", "known_error": "In our tests on 74 crystals, 83 quadrupole couplings of various elements lay typically 10% from the measured ones, and within 25% four times in five, though small ones can be far off."}, "notes": ["The gradients are for atoms at rest. Vzz is the tensor's principal value of largest size. A coupling is the size of eQVzz/h, for the isotope's tabulated quadrupole moment Q (Stone, IAEA, INDC(NDS)-0833, 2021). A site's number counts its element's sites in the structure's order."], "values": {"sites": {"Ba": {"Vzz_1e21_V_per_m2": 3.99, "asymmetry": 0.5, "isotope": "137Ba", "quadrupole_coupling_size_MHz": 22.8, "highest_NQR_line_MHz": 11.9}, "Mg1": {"Vzz_1e21_V_per_m2": 0.09, "asymmetry": 0.0, "isotope": "25Mg", "quadrupole_coupling_size_MHz": 0.435, "highest_NQR_line_MHz": 0.13}, "Mg2": {"Vzz_1e21_V_per_m2": 0.06, "asymmetry": 0.0, "isotope": "25Mg", "quadrupole_coupling_size_MHz": 0.27, "highest_NQR_line_MHz": 0.081}, "Mg3": {"Vzz_1e21_V_per_m2": -0.62, "asymmetry": 0.06, "isotope": "25Mg", "quadrupole_coupling_size_MHz": 2.97, "highest_NQR_line_MHz": 0.891}, "Ga": {"Vzz_1e21_V_per_m2": -12.7, "asymmetry": 0.0, "Vzz_axis": "along c", "isotope": "69Ga", "quadrupole_coupling_size_MHz": 52.5, "highest_NQR_line_MHz": 26.3}, "Ge1": {"Vzz_1e21_V_per_m2": -12.6, "asymmetry": 0.0, "isotope": "73Ge", "quadrupole_coupling_size_MHz": 59.8, "highest_NQR_line_MHz": 9.97}, "Ge2": {"Vzz_1e21_V_per_m2": 0.96, "asymmetry": 0.34, "isotope": "73Ge", "quadrupole_coupling_size_MHz": 4.56, "highest_NQR_line_MHz": 0.753}}}, "structure": {"cell": {"a": 4.668, "c": 11.463}, "sites": [["Ba", "2g", 0, 0.5, 0.2504], ["Mg", "1a", 0, 0, 0], ["Mg", "1b", 0.5, 0.5, 0], ["Mg", "2g", 0, 0.5, 0.6303], ["Ga", "1c", 0.5, 0.5, 0.5], ["Ge", "1d", 0, 0, 0.5], ["Ge", "2g", 0, 0.5, 0.8668]], "relaxed_in": "r²SCAN", "starting_structure": "a calculated one from the Alexandria database"}, "ground_state": {"method": "r²SCAN", "program": "dft", "energy_above_hull_meV_per_atom": 41, "magnetic_order": "none"}, "notes_on_the_results": {"notes": ["By Löwdin's projections, Ga's p orbital along the axis of Vzz holds 1.11 electrons, and the two across it 0.70 each on average. These counts move charge from anions to cations, so they compare only between sites with like neighbours, and to about 0.03 electron. In our tests such counts followed large changes of a gradient, but not always those of about 10%.", "At Ba, Mg1, Mg2, Mg3, Ge1 and Ge2, a coarser mesh of k-points may change the gradient by up to a quarter, or by 0.04 × 10²¹ V/m² where it is small."]}, "run_times": {"this_property": ["r²SCAN single point with electric field gradients, 2 runs (10 atoms): 14 s (768 k-points) and 23 s (1,620 k-points) on 16 vCPUs (AMD EPYC).", "r²SCAN single point (10 atoms, 384 k-points): 32 s on 4 vCPUs (AMD EPYC).", "Together these used 12 vCPU-minutes."]}}